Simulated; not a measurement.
{"formula": "K2BaGeO4", "space_group": "I-4", "property": "relaxed structure and formation energy", "method": {"name": "r²SCAN", "program": "dft", "known_error": "On oxides and halides in our tests, it missed measured formation enthalpies by 0.07 eV per atom and volumes by 1% on average. Its competing phases and elements may have used any of our builds. Put on one zero, their energies agreed within 0.13 meV per atom in nine of ten, but about one magnetic run in fifty ended in another state."}, "notes": ["A learned potential took the relaxation's first steps, and DFT finished it. No distortion of lower symmetry was looked for, except any that an order of spins or orbitals brings, so the crystal may be unstable against one.", "The hull is built from a list of measured and predicted phases of these elements, in the same method. Most of those were relaxed by a learned potential and then loosely by DFT, which in a few left the potential's cell as it was.", "A label such as K1 counts that element's sites, in the structure's order.", "The formation energy is relative to bcc K, bcc Ba, diamond Ge and O₂ molecules.", "Our list of phases has no other structure of this formula, so none was compared.", "The gap in r²SCAN is typically 20 to 30% too narrow, by our tests."], "structure": {"cell": {"a": 6.068, "c": 8.627}, "sites": [["K", "2a", 0, 0, 0], ["K", "2c", 0, 0.5, 0.25], ["Ba", "2b", 0, 0, 0.5], ["Ge", "2d", 0, 0.5, 0.75], ["O", "8g", 0.1712, 0.3193, 0.6423]], "relaxed_in": "r²SCAN", "before_relaxation": {"source": "a calculated one from the Alexandria database", "space_group": "I-4", "cell": {"a": 5.969, "c": 9.441}, "sites": [["K", "2a", 0, 0, 0], ["K", "2c", 0, 0.5, 0.25], ["Ba", "2b", 0, 0, 0.5], ["Ge", "2d", 0, 0.5, 0.75], ["O", "8g", 0.172, 0.3148, 0.6467]]}}, "values": {"formation_energy_eV_per_atom": -2.126, "energy_above_hull_meV_per_atom": 86, "cohesive_energy_eV_per_atom": 4.5, "band_gap_eV": 3.51, "gap_is_direct": false, "least_direct_gap_eV": 3.6, "density_g_per_cm3": 3.68, "volume_Å3_per_atom": 19.86, "magnetic_order": "none", "dimensions_of_bonding": 3, "is_polar": false, "nearest_neighbours_Å": {"Ge–O": 1.77, "Ba–O": 2.52, "K–O": 2.59}, "neighbours": {"K1": "4 O at 2.59 Å [KO₄ tetrahedron, angles 103 to 123°]", "K2": "4 O at 2.93 Å [KO₄, with angles of 96 and 143°]", "Ba": "4 O at 2.52 Å [BaO₄ tetrahedron, angles 104 to 122°]", "Ge": "4 O at 1.77 Å [GeO₄ tetrahedron, angles 106 to 117°]", "O": "1 Ge at 1.77 Å, 1 Ba at 2.52 Å and 2 K at 2.59 and 2.93 Å"}, "shortest_distances_of_other_pairs_Å": {"K–K": 3.72, "K–Ba": 3.72, "K–Ge": 3.72, "Ba–Ge": 3.72}, "lowest_mixture_of_other_formulas": [{"formula": "K4GeO4", "space_group": "P-1", "share_of_atoms": 0.562, "formation_energy_eV_per_atom": -1.819, "structure_is_from": "the Materials Project"}, {"formula": "Ba2GeO4", "space_group": "P2_1/c", "share_of_atoms": 0.438, "formation_energy_eV_per_atom": -2.717, "structure_is_from": "the Materials Project"}], "energy_above_that_mixture_meV_per_atom": 86}, "notes_on_the_results": {"notes": ["Through its 4 O, Ba shares corners with 4 Ge. Through its 4 O, Ge shares corners with 4 Ba. That count leaves out K.", "No moments survive from a start with parallel spins.", "The band gap is indirect, from a point near k = (0.04, 0.63, 0) to Γ. The least direct gap lies at Γ. Here k is in the reciprocal axes of the conventional cell."]}, "run_times": {"relaxation_and_ground_state": ["The learned potential PET-MAD, first guess at the structure, which DFT may not use (8 atoms): 13 s on 4 vCPUs (Intel Xeon).", "r²SCAN single point, 2 runs (8 atoms): 12 s (6×6×6 k-mesh) and 15 s (4×4×4 k-mesh, spin-polarised) on 4 vCPUs (Intel Xeon).", "r²SCAN relaxation (8 atoms, 4×4×4 k-mesh, 10 steps): 32 s on 4 vCPUs (Intel Xeon).", "r²SCAN single point with band energies, 3 runs (8 atoms, 4×4×4 k-mesh): from 10 s (bands at 13 k-points) to 30 s (bands at 76 k-points) on 4 vCPUs (Intel Xeon), summing to 56 s.", "Together these used 8.5 vCPU-minutes."]}}